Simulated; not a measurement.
{"formula": "LiGaMo2O8", "space_group": "P-1", "property": "elastic stiffness", "method": {"name": "r²SCAN, from the stresses under strains of about 1% with the atoms relaxed, at 0 K", "program": "dft", "known_error": "In our tests of r²SCAN on semiconductors and insulators without moments, the bulk modulus was typically 6% from the measured one (167 crystals), and the shear modulus 4%, mostly too high (57)."}, "notes": ["The constants are the independent ones, in Voigt's notation, with x along a and y in the plane of a and b.", "The first three moduli are a polycrystal's, as Hill's means of Reuss's and Voigt's bounds, and they give the sound speeds and the Debye temperature. The hydrostatic bulk modulus is a single crystal's, in the limit of zero pressure. The minimum conductivity is Cahill's estimate of what vibrations alone would carry in the same solid fully disordered, at high temperature, and isn't the crystal's.", "An elastically stable crystal can still have unstable vibrations.", "The remaining notes are on the crystal's structure and ground state.", "In a wide-gap oxide of Ti, V, Nb, Ta, Mo or W, the gap in r²SCAN is typically 0 to 15% below the measured edge of absorption, by our tests."], "caution": "Some of these results are doubtful; see the notes after them.", "structure": {"cell": {"a": 6.719, "b": 7.09, "c": 7.309, "alpha": 91.03, "beta": 110.51, "gamma": 105.15}, "sites": [["Li", "2i", 0.229, 0.0518, 0.2496], ["Ga", "2i", 0.4048, 0.5998, 0.8199], ["Mo", "2i", 0.1774, 0.5334, 0.2842], ["Mo", "2i", 0.3314, 0.0755, 0.7872], ["O", "2i", 0.0914, 0.9822, 0.8299], ["O", "2i", 0.1146, 0.5518, 0.8465], ["O", "2i", 0.2412, 0.5396, 0.5404], ["O", "2i", 0.2525, 0.0753, 0.5381], ["O", "2i", 0.2807, 0.773, 0.2411], ["O", "2i", 0.3119, 0.3679, 0.2252], ["O", "2i", 0.422, 0.3414, 0.8887], ["O", "2i", 0.4812, 0.8837, 0.8462]], "relaxed_in": "r²SCAN", "starting_structure": "a measured one from the Crystallography Open Database"}, "values": {"bulk_modulus_GPa": 60.6, "shear_modulus_GPa": 31.6, "young_modulus_GPa": 80.8, "poisson_ratio": 0.28, "elastically_stable": true, "elastic_constants_GPa": {"C11": 157, "C12": 55.2, "C13": 36.6, "C22": 152, "C23": 51.4, "C33": 67.2, "C44": 29.0, "C55": 39.6, "C66": 33.8, "C14": 7.1, "C15": 3.7, "C16": -7.9, "C24": -6.5, "C25": 2.7, "C26": -14.9, "C34": 6.2, "C35": 16.6, "C36": -15.7, "C45": -4.3, "C46": -4.9, "C56": 2.7}, "density_g_per_cm3": 4.21, "hydrostatic_bulk_modulus_GPa": 47.5, "bulk_modulus_bounds_GPa": [47.5, 73.6], "shear_modulus_bounds_GPa": [27.2, 36.0], "universal_anisotropy_index": 2.2, "bulk_over_shear_modulus": 1.92, "young_moduli_along_x_y_z_GPa": [129, 98.1, 35.5], "linear_compressibilities_along_x_y_z_per_TPa": [2.96, 0.41, 17.6], "longitudinal_sound_speed_km_per_s": 4.94, "transverse_sound_speed_km_per_s": 2.74, "mean_sound_speed_km_per_s": 3.05, "debye_temperature_K": 386, "minimum_lattice_thermal_conductivity_W_per_m_K": 1.0}, "measured": ["Measured on LiGa(MoO4)2 (phase not stated): density 4.13 g/cm³ (single crystal)."], "ground_state": {"method": "r²SCAN", "program": "dft", "energy_above_hull_meV_per_atom": 0, "magnetic_order": "none"}, "notes_on_the_results": {"notes": ["The crystal is so anisotropic that its polycrystal's bulk modulus, and what follows from that, is only a rough guide."]}, "run_times": {"this_property": ["r²SCAN relaxation in a fixed cell for the elastic constants, 7 runs (24 atoms, 72 k-points): from 17 s to 30 s (both of those: 7 steps) on 16 vCPUs (AMD EPYC), summing to 2.8 min.", "r²SCAN relaxation in a fixed cell for the elastic constants, 5 runs (24 atoms, 72 k-points): from 59 s (6 steps) to 2.3 min (7 steps) on 4 vCPUs, summing to 8.8 min.", "r²SCAN relaxation in a fixed cell for the elastic constants (24 atoms, 72 k-points, 4 steps): 4 s on one H100 GPU.", "Together these used 80 vCPU-minutes and 4 s of an H100."]}}